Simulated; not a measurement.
{"formula": "Tl3ErBi2Se6", "space_group": "C2/m", "property": "relaxed structure and formation energy", "method": {"name": "r²SCAN+rVV10", "program": "Our DFT code, and our DFT code for spin–orbit coupling"}, "notes": ["A learned potential took the relaxation's first steps, and DFT finished it. No distortion of lower symmetry was looked for, except any that an order of spins or orbitals brings, so the crystal may be unstable against one.", "The values with spin–orbit coupling rest on a further run, with no atom moved. All the others leave it out. In our tests on four compounds of Pb, formation energies lay 0.12 eV per atom below measured enthalpies on average without the coupling, and 0.03 below with it.", "The hull is built from a list of measured and predicted phases of these elements, in the same method. Most of those were relaxed by a learned potential and then loosely by DFT, which in a few left the potential's cell as it was.", "A label such as Tl1 counts that element's sites, in the structure's order.", "Our list of phases has no other structure of this formula, so none was compared.", "Er is calculated as trivalent, with its 4f electrons held in the core, so their moment and levels are left out. Its PAW file is pslibrary's, regenerated with an added f projector that was set by agreement with VASP.", "Its two gaps alone don't show whether spin–orbit coupling has inverted the bands.", "Without spin–orbit coupling, the gap in r²SCAN+rVV10 of a compound of Pb, Bi or Po can be far wider than the real one, as it is in PbTe and Bi₂Te₃.", "With spin–orbit coupling a gap in r²SCAN+rVV10 is usually too narrow, unless the bands are inverted, so it needn't be nearer the real one than the gap without."], "structure": {"cell": {"a": 7.278, "b": 12.61, "c": 7.968, "beta": 107.71}, "sites": [["Tl", "2a", 0, 0, 0], ["Tl", "4g", 0, 0.3319, 0], ["Er", "2d", 0, 0.5, 0.5], ["Bi", "4h", 0, 0.1663, 0.5], ["Se", "4i", 0.2475, 0, 0.7128], ["Se", "8j", 0.232, 0.3382, 0.712]], "relaxed_in": "r²SCAN+rVV10", "before_relaxation": {"source": "a calculated one from the Alexandria database", "space_group": "C2/m", "cell": {"a": 7.387, "b": 12.794, "c": 8.071, "beta": 107.75}, "sites": [["Tl", "2a", 0, 0, 0], ["Tl", "4g", 0, 0.332, 0], ["Er", "2d", 0, 0.5, 0.5], ["Bi", "4h", 0, 0.1664, 0.5], ["Se", "4i", 0.2466, 0, 0.7103], ["Se", "8j", 0.2317, 0.3382, 0.7101]]}}, "values": {"formation_energy_eV_per_atom": -0.866, "energy_above_hull_meV_per_atom": 3, "band_gap_eV": 0.95, "gap_is_direct": false, "least_direct_gap_eV": 1.37, "density_g_per_cm3": 7.97, "volume_Å3_per_atom": 29.03, "magnetic_order_without_4f_moments": "none", "formation_energy_with_spin_orbit_eV_per_atom": -0.783, "band_gap_with_spin_orbit_eV": 0.53, "least_direct_gap_with_spin_orbit_eV": 0.94, "dimensions_of_bonding": 3, "is_polar": false, "nearest_neighbours_Å": {"Er–Se": 2.85, "Bi–Se": 2.94, "Tl–Se": 3.24}, "neighbours": {"Tl1": "6 Se (4 at 3.24 and 2 at 3.32 Å) [TlSe₆ octahedron, angles 78 to 102°]", "Tl2": "6 Se (2 at 3.24, 2 at 3.25 and 2 at 3.31 Å) [TlSe₆ octahedron, angles 78 to 101°]", "Er": "6 Se at 2.85 Å [ErSe₆ octahedron]", "Bi": "6 Se at 2.94 Å [BiSe₆ octahedron, angles 85 to 93°]", "Se1": "1 Er at 2.85 Å, 2 Bi at 2.94 Å and 3 Tl (2 at 3.25 and 1 at 3.32 Å)", "Se2": "1 Er at 2.85 Å, 2 Bi at 2.94 Å and 3 Tl (2 at 3.24 and 1 at 3.31 Å)"}, "lowest_mixture_of_other_formulas": [{"formula": "TlBiSe2", "space_group": "R-3m", "share_of_atoms": 0.667, "formation_energy_eV_per_atom": -0.505, "structure_is_from": "the Materials Project"}, {"formula": "TlErSe2", "space_group": "R-3m", "share_of_atoms": 0.333, "formation_energy_eV_per_atom": -1.596, "structure_is_from": "the Materials Project"}], "energy_above_that_mixture_meV_per_atom": 3}, "notes_on_the_results": {"notes": ["Through its 6 Se, each Tl shares edges with 6 Tl, 2 Er and 4 Bi, and corners with 2 Er and 4 Bi. Through its 6 Se, Er shares edges with 6 Tl and 6 Bi, and corners with 6 Tl. Through its 6 Se, Bi shares edges with 6 Tl, 3 Er and 3 Bi, and corners with 6 Tl.", "The formation energy is relative to hcp Tl, hcp Er (with weak ferromagnetic 5d moments in r²SCAN+rVV10; another order or stacking of that metal may lie slightly lower), rhombohedral Bi and trigonal Se.", "Formation energies here have false steps from one lanthanide to the next. The energy above the hull mostly cancels these steps. These calculations overstate the lanthanides' contraction. In our r²SCAN tests against measured cells, insulators' volumes were typically 2% too large with Pr or Nd and 1 to 2% too small with Dy to Tm, against 0.5% too large with Y, La or Lu.", "No moments survive from a start with parallel spins.", "The band gap is indirect, from the zone-boundary point k = (0, 0, 0.5) to the zone-boundary point k = (0, 1, 0). The least direct gap lies at the zone-boundary point k = (0, 1, 0). Here k is in the reciprocal axes of the conventional cell.", "The earlier builds can't add it with PAW files that hold 4f electrons in the core. The two runs' gaps are 0.53 eV with the coupling and 0.95 eV without it."], "on_the_method": {"known_error": "On compounds with a large volume per atom in our tests, it missed measured formation enthalpies by 0.06 eV per atom and volumes by 1.7% on average. Its competing phases and elements may have used any of our builds. Put on one zero, their energies agreed within 0.13 meV per atom in nine of ten, but about one magnetic run in fifty ended in another state."}}, "run_times": {"relaxation_and_ground_state": ["The learned potential PET-OMat, first guess at the structure, which DFT may not use (12 atoms): 6 s on 4 vCPUs (Intel Xeon).", "Our DFT code, r²SCAN+rVV10 single point (12 atoms, 30 k-points, spin-polarised): 60 s on 4 vCPUs (Intel Xeon).", "Our DFT code, r²SCAN+rVV10 relaxation, 2 runs (12 atoms): 12 s (30 k-points, 6 steps) and 23 s (5×5×5 k-mesh, 4 steps) on 16 vCPUs (Intel Xeon).", "Our DFT code, r²SCAN+rVV10 single point with band energies, 2 runs (12 atoms, 30 k-points): 16 s (bands at 70 k-points) and 18 s (bands at 43 k-points) on 16 vCPUs (Intel Xeon).", "Our DFT code, r²SCAN+rVV10 single point with band energies (12 atoms, 3×3×3 k-mesh, bands at 10 k-points): 2.1 min on 4 vCPUs (Intel Xeon).", "Our DFT code, r²SCAN+rVV10+SOC single point with band energies (12 atoms, 3×3×3 k-mesh, bands at 10 k-points, with a search for the band edges over many further k-points): 2.1 min on 4 vCPUs (Intel Xeon).", "Together these used 39 vCPU-minutes."]}}